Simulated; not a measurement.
{"formula": "HfVZn4", "space_group": "F-43m", "property": "optical response and colour of a metal", "method": {"name": "r²SCAN", "program": "dft", "known_error": "In our tests on 21 metals, its reflectance near 633 nm missed the measured one by 4 percentage points in the median, but by 19 to 28 in copper, TiN and AuAl₂, and in an earlier test by 38 in VN."}, "notes": ["The spectrum is that of independent particles, without local fields or spin–orbit coupling. The free electrons' damping isn't calculated, but taken as 0.1 eV. The transitions between bands are smeared by 0.1 eV, and their lifetimes, which would smooth peaks and dips, are left out.", "A reflectance is a flat surface's at normal incidence, and the colour is that of its mirror reflection in daylight. They and ε are means over polarisations. The film is free-standing and has that mean ε, and the sunlight is AM1.5G. The sphere is far smaller than the wavelength, and a value for a range is a mean over photon energy.", "These are the figures of the magnetic order that is given, and can change much with that order. The plasma energy and colour can be far off if the moments are false.", "The lowest plasmon is taken as the first energy at which ε₁ rises through zero with an ε₂ under 2, or under 5 if that zero is sharp. The strongest peak of energy loss can lie far higher. Over 8 eV ε₁ often grazes zero, so the plasmon can be many eV wide, and another zero could have counted. Its energy hasn't been tested against measurement.", "The remaining notes are on the crystal's structure and ground state.", "r²SCAN can give a metal moments that are too large, or that the real one lacks, and can choose the wrong order."], "values": {"unscreened_plasma_energy_of_free_electrons_eV": 2.87, "lowest_plasmon_eV": 14.79, "interband_onset_eV": null, "reflectance_percent": {"450 nm": 56, "550 nm": 56, "633 nm": 58, "650 nm": 58}, "permittivity_at_633_nm": {"ε1": 6.6, "ε2": 31}, "interband_ε2": {"0.5 eV": 28, "0.75 eV": 36, "1 eV": 26, "1.25 eV": 20, "1.5 eV": 26, "2 eV": 31, "3 eV": 18, "5 eV": 7.3}, "colour_CIELAB": {"L*": 80, "a*": 2, "b*": 1, "C*": 2}, "sunlight_absorbed_by_an_opaque_piece_percent": 45, "daylight_through_a_10_nm_film_percent": 17, "absorption_of_a_small_sphere_in_water_um2_per_um3": {"400 to 700 nm": 11, "700 to 1350 nm": 3.9}, "mean_interband_ε2_from_800_to_2500_nm": 27}, "structure": {"cell": {"a": 7.124}, "sites": [["Hf", "4a", 0, 0, 0], ["V", "4c", 0.25, 0.25, 0.25], ["Zn", "16e", 0.6249, 0.6249, 0.6249]], "relaxed_in": "r²SCAN", "starting_structure": "a calculated one from the Alexandria database"}, "ground_state": {"method": "r²SCAN", "program": "dft", "energy_above_hull_meV_per_atom": 0, "magnetic_order": "ferromagnetic"}, "notes_on_the_results": {"notes": ["The mean ε₁ first rises through zero at 0.51 eV, but with an ε₂ of 34 that is too damped to count as a plasmon. The lowest zero that is sharp, or has little loss, is the plasmon at 14.79 eV.", "Up to 8 eV, the mean ε₂ of the transitions between bands has local peaks of 32 at 1.9 eV and 11 at 6.2 eV. It is already over 1 at 0.3 eV, the lowest energy that is looked at, so no onset is given. A clear window, in which it stays under 1 just above the plasmon, is looked for only where the plasmon lies under 5 eV.", "Between 0.5 and 5 eV, a small sphere of it in water absorbs with its most prominent peak at 4.76 eV, where its cross-section for each volume is 65 μm² per μm³ and ε is −1.4 + 7.2i. The sphere's plasmon needs ε₁ near −3.5 and a small ε₂."]}, "run_times": {"this_property": ["r²SCAN single point with independent-particle optics (6 atoms, 1,024 k-points, 84 bands, k·p interpolation between the k-points, spin-polarised): 83 s on 4 vCPUs (AMD EPYC)."]}}